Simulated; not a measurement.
{"formula": "Ti2Ni2Cu3", "space_group": "C2/m", "property": "plasma frequency and Fermi velocity", "method": {"name": "r²SCAN", "program": "The DFT code and BoltzTraP2 26.3.1", "known_error": "In our tests on 28 metals, its plasma frequencies missed the measured ones by 13% in the median and were mostly too high, most of all in the magnets Fe and FeSn, at 1.7 and 2.6 times the measured."}, "notes": ["BoltzTraP2 interpolated the bands from 624 irreducible k-points. The sums over the Fermi surface are at 300 K, without spin–orbit coupling. The plasma frequency is Drude's, unscreened. All electrons are taken to have one mean free path λ, which isn't calculated. Correlations that make electrons heavier are left out."], "values": {"plasma_frequency_eV": 3.47, "rms_fermi_velocity_1e5_m_per_s": 3.61, "resistivity_times_mean_free_path_1e-16_ohm_m2": 15.6, "lowest_plasma_frequency_eV": 2.18, "highest_plasma_frequency_eV": 4.48, "resistivity_times_mean_free_path_along_best_axis_1e-16_ohm_m2": 9.58, "resistivity_times_mean_free_path_along_worst_axis_1e-16_ohm_m2": 41.1}, "structure": {"cell": {"a": 8.344, "b": 3.43, "c": 6.097, "beta": 96.38}, "sites": [["Ti", "4i", 0.4168, 0, 0.291], ["Ni", "4i", 0.1389, 0, 0.43], ["Cu", "2a", 0, 0, 0], ["Cu", "4i", 0.2957, 0, 0.8617]], "relaxed_in": "r²SCAN", "starting_structure": "a calculated one from the Alexandria database"}, "ground_state": {"method": "r²SCAN", "program": "dft", "energy_above_hull_meV_per_atom": 35, "magnetic_order": "none"}, "notes_on_the_results": {"notes": ["The plasma frequency is 4.48 eV along b, 3.36 at 4° from c and 2.18 at 4° from the normal to the bc plane, with a root mean square of 3.47. On their own k-mesh, these sums have 0.44 states per eV and atom at the Fermi level.", "The resistivity times λ is 9.58 × 10⁻¹⁶ Ω m² along b, 15.6 at 2° from c and 41.1 at 2° from the normal to the bc plane, with a harmonic mean of 15.6."]}, "run_times": {"this_property": ["r²SCAN single point with band energies, 3 runs (7 atoms, 576 k-points): from 10 s (bands at 224 k-points) to 18 s (bands at 624 k-points) on 16 vCPUs (AMD EPYC), summing to 39 s.", "BoltzTraP2, band interpolation and Boltzmann transport, 2 runs (7 atoms, 5 bands): 5 s (224 irreducible k-points) and 6 s (624 irreducible k-points) on 4 vCPUs (AMD EPYC).", "Together these used 11 vCPU-minutes."]}}